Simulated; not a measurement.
{"formula": "CsRb2AgF6", "space_group": "P2_1/c", "property": "relaxed structure and formation energy", "method": {"name": "r²SCAN", "program": "dft", "known_error": "On oxides and halides in our tests, it missed measured formation enthalpies by 0.07 eV per atom and volumes by 1% on average. Its competing phases and elements may have used any of our builds. Put on one zero, their energies agreed within 0.13 meV per atom in nine of ten, but about one magnetic run in fifty ended in another state."}, "notes": ["In our tests the cohesive energies of 22 transition metals missed by 0.4 eV per atom on average, and a compound carries its elements' errors in proportion.", "A label such as F1 counts that element's sites, in the structure's order.", "The formation energy is relative to bcc Cs, bcc Rb, fcc Ag and F₂ molecules.", "Our list of phases has no other structure of this formula, so none was compared.", "Its gap is called direct or indirect in the zone of the magnetic cell, which is twice as large as the crystal's primitive cell and folds its bands.", "r²SCAN can choose the wrong magnetic order, or give one to a crystal that really has none."], "caution": "Some of these results are doubtful; see the notes after them.", "values": {"formation_energy_eV_per_atom": -2.308, "energy_above_hull_meV_per_atom": 25, "cohesive_energy_eV_per_atom": 3.34, "band_gap_eV": 1.48, "gap_is_direct": true, "least_direct_gap_eV": 1.48, "density_g_per_cm3": 4.2, "volume_Å3_per_atom": 20.78, "magnetic_order": "antiferromagnetic", "kind_of_order_is_decided_in_this_method": true, "net_moment_μB_per_formula_unit": 0.0, "dimensions_of_bonding": 3, "is_polar": false, "nearest_neighbours_Å": {"Ag–F": 2.08, "Rb–F": 2.76, "Cs–F": 2.82}, "neighbours": {"Cs": "6 F (2 at 2.82, 2 at 2.89 and 2 at 2.99 Å) [CsF₆ octahedron, angles 79 to 101°]", "Rb": "7 F at 2.76 to 3.25 Å [1 more F at 3.69 Å]", "Ag": "6 F (4 at 2.08 and 2 at 2.10 Å) [AgF₆ octahedron]", "F1": "1 Ag at 2.08 Å, 3 Rb (1 at 2.80, 1 at 3.12 and 1 at 3.25 Å) and 1 Cs at 2.82 Å", "F2": "1 Ag at 2.10 Å, 2 Rb at 2.81 and 2.92 Å and 1 Cs at 2.99 Å", "F3": "1 Ag at 2.08 Å, 2 Rb at 2.76 and 2.79 Å and 1 Cs at 2.89 Å"}, "shortest_distances_of_other_pairs_Å": {"Cs–Rb": 3.83, "Rb–Ag": 3.89}, "lowest_mixture_of_other_formulas": [{"formula": "Rb3AgF6", "space_group": "P2_1/c", "share_of_atoms": 0.5, "formation_energy_eV_per_atom": -2.321, "structure_is_from": "Alexandria"}, {"formula": "Cs2RbAgF6", "space_group": "Fm-3m", "share_of_atoms": 0.5, "formation_energy_eV_per_atom": -2.346, "structure_is_from": "Alexandria"}], "energy_above_that_mixture_meV_per_atom": 25}, "structure": {"cell": {"a": 6.493, "b": 6.951, "c": 11.155, "beta": 124.35}, "sites": [["Cs", "2a", 0, 0, 0], ["Rb", "4e", 0.2234, 0.05, 0.7406], ["Ag", "2d", 0.5, 0, 0.5], ["F", "4e", 0.2001, 0.1628, 0.4628], ["F", "4e", 0.2629, 0.74, 0.9144], ["F", "4e", 0.4116, 0.0764, 0.2957]], "relaxed_in": "r²SCAN", "before_relaxation": {"source": "a calculated one from the Alexandria database", "space_group": "P2_1/c", "cell": {"a": 6.604, "b": 7.024, "c": 11.458, "beta": 124.54}, "sites": [["Cs", "2a", 0, 0, 0], ["Rb", "4e", 0.2252, 0.0472, 0.74], ["Ag", "2d", 0.5, 0, 0.5], ["F", "4e", 0.1984, 0.1637, 0.4628], ["F", "4e", 0.2621, 0.7449, 0.9168], ["F", "4e", 0.4065, 0.0743, 0.2945]]}}, "notes_on_the_results": {"notes": ["DFT reaches this structure both by itself and after a learned potential has taken the relaxation's first steps. No distortion of lower symmetry was looked for, except any that an order of spins or orbitals brings, so the crystal may be unstable against one.", "The hull is built from a list of measured and predicted phases of these elements, in the same method. Most of those were relaxed by a learned potential and then loosely by DFT, which in a few left the potential's cell as it was. Where a further search of such a phase's structure and magnetic order ended lower and lowers the hull, that result counts.", "Without a U, the gap in r²SCAN of a compound with moments on an open d shell can be several times too narrow."]}, "run_times": {"relaxation_and_ground_state": ["The learned potential PET-MAD, first guess at the structure, which DFT may not use (20 atoms): 19 s on 4 vCPUs (AMD EPYC).", "r²SCAN single point, 7 runs (20 atoms): from 8 s (24 k-points, light settings) to 90 s (24 k-points, spin-polarised) on 4 vCPUs, summing to 3.3 min.", "r²SCAN single point, 70 runs (spin-polarised): from 9 s to 57 s (both of those: 20 atoms, 54 k-points, light settings) on 16 vCPUs, summing to 35 min.", "r²SCAN relaxation, 5 runs (spin-polarised): from 11 s (20 atoms, 24 k-points, 4 steps) to 36 s (40 atoms, 12 k-points, 4 steps) on 16 vCPUs, summing to 2.0 min.", "r²SCAN single point with band energies, 2 runs (40 atoms, 48 k-points, spin-polarised): 78 s (bands at 60 k-points) and 2.6 min (bands at 46 k-points) on 16 vCPUs (Intel Xeon).", "Together these used 11 vCPU-hours."]}}